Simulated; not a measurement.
{"formula": "TlCr5Se8", "space_group": "Cm", "property": "relaxed structure and ground state", "method": {"name": "vdW-DF3-opt2", "program": "VASP 6.6.1", "in_general": "The crystal is relaxed with density functional theory in VASP, a plane-wave PAW code, using vdW-DF3-opt2, a nonlocal van der Waals functional, with spin. DFT starts from a learned potential's guess (PET-MAD or PET-OMat) where that lies near the starting structure, and from the starting structure too where the guess goes far. A few collinear magnetic orders are tried wherever a moment survives, and the relaxation keeps the starting symmetry unless such an order lowers it. All this is at 0 K, for perfectly ordered crystals, without zero-point energy, spin–orbit coupling or a Hubbard U. VASP gives the energies, forces and stresses, and our own optimiser moves the atoms and the cell, with the stress corrected for the finite cutoff.", "caveats": ["Spin–orbit coupling, which is left out, may narrow or close this gap. In our tests on 202 insulators with thallium, pooled over methods from PBE and r²SCAN to hybrids and G₀W₀, it took 0.15 eV off the gap in the median, and up to 1.0.", "This functional's exchange is a GGA's, which makes a magnetic insulator's gap far too narrow, or closes it. In our test rev-vdW-DF2 gave NiCl₂ 1.0 eV, where HSE06 gave 4.2."]}, "notes": ["This functional's exchange is a GGA's, which makes a magnetic insulator's gap far too narrow, or closes it. In our test rev-vdW-DF2 gave NiCl₂ 1.0 eV, where HSE06 gave 4.2."], "structure": {"cell": {"a": 18.531, "b": 3.624, "c": 8.735, "beta": 104.7}, "sites": [["Tl", "2a", 0, 0, 0], ["Cr", "2a", 0.1529, 0, 0.4869], ["Cr", "2a", 0.1988, 0, 0.83], ["Cr", "2a", 0.4862, 0, 0.4956], ["Cr", "2a", 0.7859, 0, 0.1574], ["Cr", "2a", 0.8399, 0, 0.5072], ["Se", "2a", 0.0638, 0, 0.6572], ["Se", "2a", 0.2543, 0, 0.3375], ["Se", "2a", 0.3265, 0, 0.0027], ["Se", "2a", 0.4057, 0, 0.6809], ["Se", "2a", 0.5796, 0, 0.3262], ["Se", "2a", 0.6576, 0, 0.9852], ["Se", "2a", 0.7364, 0, 0.6568], ["Se", "2a", 0.9212, 0, 0.3196]], "relaxed_in": "vdW-DF3-opt2", "starting_structure": "a measured one from the Crystallography Open Database", "before_relaxation": {"space_group": "C2/m", "cell": {"a": 18.699, "b": 3.594, "c": 8.942, "beta": 104.7}, "sites": [["Tl", "2a", 0, 0, 0], ["Cr", "2d", 0, 0.5, 0.5], ["Cr", "4i", 0.1571, 0, 0.4819], ["Cr", "4i", 0.2046, 0, 0.8336], ["Se", "4i", 0.0738, 0, 0.6613], ["Se", "4i", 0.2604, 0, 0.3425], ["Se", "4i", 0.3319, 0, 0.007], ["Se", "4i", 0.415, 0, 0.6789]]}}, "values": {"volume_Å3_per_atom": 20.27, "density_g_per_cm3": 6.42, "formation_energy_eV_per_atom": -0.517, "band_gap_eV": 0.32, "least_direct_gap_eV": 0.49, "magnetic_order": "ferrimagnetic", "net_spin_moment_μB_per_formula_unit": 3.0, "largest_atomic_spin_moment_μB": 2.65}, "measured": ["Measured at an unlisted temperature, in space group C2/m: a = 18.699 Å, b = 3.594 Å, c = 8.942 Å and β = 104.70° (Klepp and Boller, Journal of Solid State Chemistry 48, 388, 1983; COD 1536714). The relaxed volume is 2.4% smaller. The relaxed crystal is less symmetric than the measured one: its cell's shape differs by strains of up to 1.6%, and its atoms are displaced by up to 0.14 Å."], "notes_on_the_results": {"notes": ["Relaxed TlCr₅Se₈: space group Cm, 14 atoms in the primitive cell, 20.27 Å³ per atom, 6.42 g/cm³", "The crystal began in space group C2/m with 14 atoms in the primitive cell, and lost some of that symmetry.", "Neighbours: Tl has 10 Se at 3.38 to 3.70 Å and 2 Tl at 3.62 Å. Cr1, Cr2, Cr4 and Cr5 have 6 Se at 2.46 to 2.61 Å and 1 Cr at 2.90 to 2.96 Å [CrSe₆ octahedron, angles 82 to 97°]. Cr3 has 6 Se at 2.46 to 2.55 Å [CrSe₆ octahedron, angles 86 to 97°]. Se1 and Se8 have 4 Cr at 2.48 to 2.57 Å and 1 Tl at 3.46 to 3.49 Å. Se2 and Se7 have 5 Cr at 2.55 to 2.61 Å. Se3, Se4 and Se6 have 3 Cr at 2.46 to 2.50 Å and 2 Tl at 3.41 to 3.70 Å. Se5 has 3 Cr (2 at 2.48 and 1 at 2.55 Å) and 2 Tl at 3.38 Å.", "Formation energy: −0.517 eV per atom, from hcp Tl (space group P6_3/mmc), antiferromagnetic bcc Cr (space group Im-3m) and trigonal Se (space group P3_121).", "Magnetism: undecided, since the lowest states are too close to rank with confidence. One has a net moment of 9.0 μB per formula unit, and the results here are for another, which is ferrimagnetic, with a net moment of 3.00 μB per formula unit (μ₀M = 0.123 T). Spins are opposed in all of the Cr1–Cr2 pairs at 2.90 Å and in all of the Cr4–Cr5 pairs at 2.96 Å. The moments within atomic spheres, whose radii are about 0.4 of each atom's shortest bond and so grow with it, are Cr3 2.58, Cr1 2.65, Cr5 −2.51, Cr2 −2.53, Cr4 2.57, Se1 −0.05, Se3 −0.04, Se6 0.03, Se4 0.03, Se5 −0.09 μB.", "This is the lowest state found from 33 collinear starts. On the structure relaxed from parallel spins, rougher runs with fewer k-points give the states these energies in meV per Cr, by the share of Cr–Cr pairs that are opposed: all at 3.10 Å, 2/3 at 3.52 Å, all at 3.84 Å, none at 4.59 Å, none at 4.62 Å and all at 4.78 Å, −5.9; none at 3.10 Å, 2/3 at 3.52 Å, none at 3.84 Å, all at 4.59 Å, none at 4.62 Å and none at 4.78 Å, −4.7; this order (all at 3.10 Å, 2/3 at 3.52 Å, all at 3.84 Å, half at 4.59 Å, none at 4.62 Å and all at 4.78 Å), −4.4; half at 3.10 Å, 1/3 at 3.52 Å, all at 3.84 Å, none at 4.59 Å, half at 4.62 Å and half at 4.78 Å, −2.9; parallel, 0. With each relaxed and with the full k-points, this state lies 37 meV per Cr below parallel spins. The order that is lowest in the list ends 0.9 meV per Cr above this one. The list leaves out further states, from −2.1 up. In the list, the states at −4.7 and 0 are metals.", "This order ends lower than in the list, after a relaxation that strains the crystal by up to 2.1% and shifts atoms by up to 0.17 Å.", "Band gap (vdW-DF3-opt2): 0.32 eV, indirect, from a point near k = (0.87, 0.07, −0.44) to the zone-boundary point k = (0.5, 0.5, −0.5). Both edges belong to the minority spin. The least direct gap within one spin is 0.49 eV, at a point near k = (0.33, 0, −0.21). Spin–orbit coupling, which is left out, may narrow or close this gap. In our tests on 202 insulators with thallium, pooled over methods from PBE and r²SCAN to hybrids and G₀W₀, it took 0.15 eV off the gap in the median, and up to 1.0. Here k is in the reciprocal axes of the conventional cell."]}, "run_times": {"this_calculation": ["VASP, vdW-DF3-opt2 single point, 18 runs (14 atoms, light settings): from 77 s (25 k-points, spin-polarised) to 4.4 min (108 k-points, spin-polarised) on 16 vCPUs, summing to 60 min.", "VASP, vdW-DF3-opt2 single point, 22 runs (spin-polarised, light settings): from 4.6 min (28 atoms, 54 k-points) to 41 min (56 atoms, 24 k-points) on 32 vCPUs, summing to 3.4 h.", "The learned potential PET-OMat, finite-difference Hessian to precondition DFT's relaxation, 18 runs: from 9 s (14 atoms) to 14 s (28 atoms) on 4 vCPUs (AMD EPYC), summing to 3.5 min.", "VASP, vdW-DF3-opt2 relaxation, 7 runs (14 atoms, spin-polarised): from 15 min (80 k-points, 3 steps) to 92 min (40 k-points, 22 steps) on 16 vCPUs, summing to 3.8 h.", "VASP, vdW-DF3-opt2 relaxation, 11 runs (28 atoms, spin-polarised): from 23 min (54 k-points, 3 steps) to 1.9 h (18 k-points, 8 steps) on 32 vCPUs, summing to 9.4 h.", "VASP, vdW-DF3-opt2 single point with band energies (14 atoms, 192 k-points, bands at 204 k-points, spin-polarised): 31 min on 16 vCPUs (AMD EPYC).", "Together these used 493 vCPU-hours."]}}